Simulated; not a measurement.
{"series": "The intrinsic stacking fault on (1 1 1) in diamond-cubic Si with a guest on a twelfth of the sites of Si", "what_changes": "the guest", "about": "These values are gathered from the members' own records, and the series may have further members that aren't given here. A pair of members is compared in the methods that have both. The methods disagree on it if two put it in opposite orders, each by more than any stated margin, and it's otherwise too close to tell if one is within that margin. Signs are counted likewise. A percentage is null where the mean size is within the margin. Agreement between methods doesn't show that they're right.", "quantities": [{"quantity": "the fault's energy, in mJ/m²", "methods_and_checks": ["r²SCAN relaxed a member in our DFT code, with plane waves and PAW, and any other functional is a single point on that structure, scaled to its own volume but for HSE06 and TASK. The changes from the pure host missed their check against six measured alloys, of Cu, Ag, Ni and Ge. All fell, as measured, but five fell too far, and the median error was 91% (19 mJ/m²). In Cu that can take the energy below zero, where the measured ones stay positive. The one semiconductor was GeSi, whose measured change is within its own error. Real alloys needn't be random."], "members": [{"member": "none", "r2SCAN": 54.6, "HSE06": 52.5, "PBEsol": 34.7, "r2SCAN in VASP": 56.4}, {"member": "Ge", "note": "Its 3 quasirandom cells span 0.2 mJ/m².", "r2SCAN": 55.4, "HSE06": 52.6, "PBEsol": 36.1}, {"member": "Sn", "note": "Its 3 quasirandom cells span 2.3 mJ/m².", "r2SCAN": 48.2, "HSE06": 46.1, "PBEsol": 30.4}], "agreement": {"margin": 3.0, "all methods": {"on_each_member's_sign": {"agree": 3, "disagree": 0}, "on_each_pair's_order": {"agree": 2, "disagree": 0, "too_close_to_tell": 1}}, "HSE06 against r2SCAN": {"on_each_member's_sign": {"agree": 3, "disagree": 0}, "on_each_pair's_order": {"agree": 2, "disagree": 0, "too_close_to_tell": 1}, "mean_difference": -2.33, "mean_absolute_difference_as_percent_of_the_mean_size": 4.4, "mean_absolute_difference_in_changes_between_members_as_percent_of_their_mean_size": 9.7}, "PBEsol against r2SCAN": {"on_each_member's_sign": {"agree": 3, "disagree": 0}, "on_each_pair's_order": {"agree": 2, "disagree": 0, "too_close_to_tell": 1}, "mean_difference": -19.0, "mean_absolute_difference_as_percent_of_the_mean_size": 36.0, "mean_absolute_difference_in_changes_between_members_as_percent_of_their_mean_size": 29.2}}}]}